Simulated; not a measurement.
{"material": "P-3m1 Co₂AlSi₂(01-11) on Pm-3m ScAl₃(100)", "family": "joints between two conductors", "design": {"substrate": "ScAl3", "film": "Co2AlSi2", "fit": 1}, "method": "One abrupt interface between two stoichiometric slabs in vacuum, at 0 K, with the film strained to the substrate. Indices are on the axes of each space group's standard setting. Each crystal was relaxed beforehand in r²SCAN+rVV10 in VASP. The learned potential PET-MAD ranked its faces and endings, and with D3 chose the arrangement, and but for magnetic metals and some other magnets set the film's thinning and inner displacements and each slab's far face, which DFT holds as they are. r²SCAN+rVV10 in our DFT code (PAW, 480 eV, dipole correction) relaxed up to 6 Å on each side of the interface, and the same atoms of each slab alone, for up to three pairs of endings. The values are those of the pair with the highest work of separation less the cost of its two cuts, which is the potential's less what the bare slabs gain in DFT.", "check_against_measurements": {"summary": "The works were compared with published values for 30 pairs. The 6 pairs of solid elements, whose values rest on estimated surface energies, were 0.27 J/m² off (root mean square), but the 24 of a metal on a carbide, nitride or boride, mostly measured as liquid drops and then raised by 28% (the median by which the solid metals' calculated surface energies exceed their liquids' measured surface tensions), were 1.3 J/m² too high on average, and their differences hardly beat predicting none (1.15 against 1.26 J/m²). The work functions of 41 faces, nearly all of elements, were 0.31 eV off, and 0.11 eV too low on average. Works between other compounds, and the distance, are unchecked. About a fifth of the library was added after this comparison: most of its magnets, ordered alloys and semimetals, every crystal of over 24 atoms, and those with Pr, Nd or a noble gas.", "properties": {"work of separation": {"bar": "missed, with an error in a change of 1.18 J/m², against a bar of 0.45 and 1.44 for predicting no change", "least_change_taken_as_resolved": "1.45 J/m²"}, "contact potential": {"bar": "missed, with an error in a change of 0.41 eV, against a bar of 0.30 and 0.82 for predicting no change", "least_change_taken_as_resolved": "0.45 eV"}}}, "warnings": ["Nothing tests how far the two crystals would react in time, or whether this interface could be grown. Other faces, endings or oxygen contents can give very different values."], "substrate": {"formula": "ScAl3", "space_group": "Pm-3m", "lattice_lengths_A": [4.079, 4.079, 4.079], "face": "(100)", "cells_in_the_ending": 1, "outer_planes_before_relaxing": "Al₂, ScAl at 2.0 Å", "on_the_relaxed_bare_face": "each element's outermost atom lies at a depth of 0.0 Å for Al and 2.1 Å for Sc", "bare_work_function_eV": 4.41}, "film": {"formula": "Co2AlSi2", "space_group": "P-3m1", "lattice_lengths_A": [3.884, 3.884, 4.58], "face": "(01-11)", "cells_in_the_ending": 1, "outer_planes_before_relaxing": "Si, Co at 0.4 Å, Al at 0.9 Å, Co at 1.3 Å", "on_the_relaxed_bare_face": "each element's outermost atom lies at a depth of 0.0 Å for Si, 0.2 Å for Co and 0.2 Å for Al", "note": "The lattice lengths are the unstrained crystal's, and the bare levels the strained film's.", "bare_work_function_eV": 4.72}, "fit": "3 cells of Co₂AlSi₂(01-11) on 4 of ScAl₃(100), with [1-101] along [010], in 66.6 Å² and 123 atoms; the film is strained by +1.5% and −1.0% in the plane and −0.4% along its normal", "values": {"work_of_separation_J_per_m2": 2.65, "shortest_distance_across_A": 2.34, "contact_potential_eV": 0.31}, "standard_errors": {"work_of_separation_J_per_m2": 0.03, "contact_potential_eV": 0.34}, "definitions": {"work_of_separation_J_per_m2": "The energy to part the interface into two relaxed slabs, with the film still strained.", "shortest_distance_across_A": "The shortest distance between an atom of the substrate and one of the film.", "contact_potential_eV": "The film's work function less the substrate's, on the bare faces that join.", "standard_errors": "Rough allowances for tied endings, a field in a slab, charge in r²SCAN's bands or a semimetal's gap on the k-mesh. They aren't statistical, and leave out the method's own error."}, "search": ["the learned potential PET-MAD, with D3's dispersion, relaxed 32 placings of 2 pairs of endings, and has a work of separation of 2.93 J/m² for this one", "ScAl₃ ends, before relaxing and in one cell of its face, in Al₂, ScAl at 2.0 Å", "Co₂AlSi₂ ends, before relaxing and in one cell of its face, in Si, Co at 0.4 Å, Al at 0.9 Å, Co at 1.3 Å"], "other_endings": ["in the same DFT with ScAl₃ ending in ScAl, Al₂ at 2.0 Å, which ranks 0.06 J/m² behind: contact potential +0.99 eV and work of separation 2.58 J/m², with a bare work function of 3.73 eV for ScAl₃ and Co–Al nearest across (its joined cell's furthest atom, of Si, moved 0.46 Å)", "another pair of endings ties with the first, in this ranking or in the potential's alone, so its values could have come first"], "bonding": "shortest distance across 2.34 Å (Co–Al, the film's atom first); contacts within 1.17 times their covalent radii and 0.7 Å of both atoms' shortest: Co–Al 12.0 per nm² at 2.34–2.81 Å, Si–Al 6.0 per nm² at 2.41–2.61 Å, Al–Al 6.0 per nm² at 2.72–2.82 Å", "structure": {"cell_A": [[8.159, 0.0, 0.0], [0.0, 8.159, 0.0], [0.0, 0.0, 38.4]], "symbols": "Sc Al Al Al Sc Al Al Al Sc Al Al Al Sc Al Al Al Sc Al Al Al Sc Al Al Al Sc Al Al Al Sc Al Al Al Sc Al Al Al Sc Al Al Al Sc Al Al Al Sc Al Al Al Si Co Al Co Si Si Co Al Co Si Si Co Al Co Si Si Co Al Co Si Si Co Al Co Si Si Co Al Co Si Si Co Al Co Si Si Co Al Co Si Si Co Al Co Si Si Co Al Co Si Si Co Al Co Si Si Co Al Co Si Si Co Al Co Si Si Co Al Co Si Si Co Al Co Si", "substrate_atoms": 48, "positions_from_the_learned_potential_A": [[8.16, 0.0, 7.18], [2.04, 2.04, 7.16], [0.0, 2.04, 9.19], [2.04, 0.01, 9.19], [8.16, 0.0, 11.27], [2.04, 2.04, 11.26], [0.0, 2.02, 13.29], [2.04, 0.0, 13.33], [8.07, 0.02, 15.35], [2.06, 2.03, 15.34], [0.19, 2.11, 17.43], [1.98, 0.02, 17.25], [8.16, 4.08, 7.18], [2.04, 6.12, 7.16], [0.0, 6.12, 9.19], [2.04, 4.09, 9.19], [8.16, 4.08, 11.27], [2.04, 6.12, 11.26], [0.0, 6.13, 13.29], [2.06, 4.08, 13.29], [0.03, 4.05, 15.25], [2.01, 6.14, 15.36], [8.14, 5.97, 17.23], [2.0, 3.97, 17.47], [4.08, 0.0, 7.18], [6.12, 2.04, 7.16], [4.08, 2.04, 9.19], [6.12, 0.01, 9.19], [4.08, 0.0, 11.27], [6.12, 2.04, 11.26], [4.08, 2.03, 13.32], [6.11, 8.15, 13.3], [4.16, 8.08, 15.38], [6.1, 2.06, 15.3], [4.05, 2.11, 17.2], [6.18, 0.54, 17.83], [4.08, 4.08, 7.18], [6.12, 6.12, 7.16], [4.08, 6.12, 9.19], [6.12, 4.09, 9.19], [4.08, 4.08, 11.27], [6.12, 6.12, 11.26], [4.08, 6.13, 13.3], [6.11, 4.09, 13.29], [4.06, 4.18, 15.33], [6.15, 6.08, 15.33], [3.66, 6.13, 17.83], [6.25, 3.93, 17.29], [3.63, 0.62, 31.24], [1.42, 0.11, 30.97], [1.79, 2.46, 30.84], [7.75, 1.94, 30.15], [2.73, 6.96, 29.74], [0.94, 0.59, 28.79], [1.34, 2.91, 28.37], [7.24, 2.45, 27.92], [2.24, 7.44, 27.45], [2.64, 1.61, 27.08], [0.86, 3.39, 26.08], [3.97, 0.27, 25.68], [1.7, 7.98, 25.23], [2.16, 2.08, 24.78], [8.0, 1.68, 24.38], [3.49, 0.75, 23.4], [1.16, 0.37, 23.0], [1.59, 2.65, 22.54], [7.52, 2.18, 22.05], [2.49, 7.19, 21.75], [0.71, 0.85, 20.77], [1.1, 3.16, 20.16], [1.55, 5.42, 19.72], [1.99, 7.68, 19.53], [2.48, 1.73, 19.17], [0.91, 6.06, 31.24], [6.86, 5.55, 30.97], [7.23, 7.9, 30.84], [5.03, 7.38, 30.15], [0.01, 4.24, 29.74], [6.38, 6.03, 28.79], [6.78, 0.19, 28.37], [4.52, 7.89, 27.92], [7.68, 4.72, 27.45], [8.08, 7.05, 27.08], [6.29, 0.67, 26.08], [1.25, 5.71, 25.68], [7.14, 5.26, 25.23], [7.6, 7.52, 24.78], [5.28, 7.12, 24.38], [0.77, 6.18, 23.39], [6.62, 5.78, 22.99], [7.05, 8.07, 22.56], [4.8, 7.61, 22.11], [7.92, 4.48, 21.65], [6.14, 6.28, 20.77], [6.51, 0.42, 20.3], [7.0, 2.67, 19.73], [7.38, 5.01, 19.37], [7.93, 7.25, 19.29], [6.35, 3.34, 31.24], [4.14, 2.83, 30.97], [4.51, 5.18, 30.84], [2.31, 4.66, 30.15], [5.45, 1.52, 29.74], [3.66, 3.31, 28.79], [4.06, 5.63, 28.37], [1.8, 5.17, 27.92], [4.96, 2.0, 27.45], [5.36, 4.33, 27.08], [3.57, 6.11, 26.08], [6.69, 2.99, 25.68], [4.42, 2.54, 25.23], [4.88, 4.8, 24.78], [2.56, 4.4, 24.38], [6.22, 3.47, 23.38], [3.88, 3.07, 22.99], [4.33, 5.34, 22.55], [2.06, 4.88, 22.06], [5.2, 1.76, 21.71], [3.39, 3.51, 20.76], [3.8, 5.9, 20.31], [4.27, 8.13, 19.76], [4.73, 2.26, 19.45], [5.15, 4.51, 19.35]], "relaxed_positions_A": [[8.16, 0.0, 7.18], [2.04, 2.04, 7.16], [0.0, 2.04, 9.19], [2.04, 0.01, 9.19], [8.16, 0.0, 11.27], [2.04, 2.04, 11.26], [-0.01, 2.03, 13.28], [2.04, 0.01, 13.32], [8.08, 0.03, 15.34], [2.06, 2.03, 15.36], [0.12, 2.14, 17.38], [1.93, 0.03, 17.31], [8.16, 4.08, 7.18], [2.04, 6.12, 7.16], [0.0, 6.12, 9.19], [2.04, 4.09, 9.19], [8.16, 4.08, 11.27], [2.04, 6.12, 11.26], [-0.0, 6.14, 13.28], [2.05, 4.1, 13.28], [0.01, 4.07, 15.23], [2.01, 6.15, 15.39], [8.13, 6.01, 17.24], [1.94, 4.0, 17.47], [4.08, 0.0, 7.18], [6.12, 2.04, 7.16], [4.08, 2.04, 9.19], [6.12, 0.01, 9.19], [4.08, 0.0, 11.27], [6.12, 2.04, 11.26], [4.07, 2.04, 13.31], [6.11, 8.16, 13.3], [4.14, 8.11, 15.38], [6.09, 2.07, 15.35], [4.06, 2.15, 17.27], [6.19, 0.5, 17.87], [4.08, 4.08, 7.18], [6.12, 6.12, 7.16], [4.08, 6.12, 9.19], [6.12, 4.09, 9.19], [4.08, 4.08, 11.27], [6.12, 6.12, 11.26], [4.08, 6.14, 13.3], [6.1, 4.09, 13.28], [4.05, 4.17, 15.35], [6.13, 6.1, 15.33], [3.66, 6.13, 17.88], [6.24, 4.01, 17.29], [3.65, 0.59, 31.32], [1.44, 0.08, 31.06], [1.8, 2.43, 30.92], [7.76, 1.91, 30.24], [2.74, 6.93, 29.83], [0.95, 0.57, 28.88], [1.35, 2.89, 28.46], [7.25, 2.43, 28.0], [2.25, 7.42, 27.54], [2.65, 1.59, 27.17], [0.87, 3.37, 26.17], [3.99, 0.25, 25.77], [1.72, 7.96, 25.32], [2.17, 2.06, 24.86], [8.01, 1.66, 24.46], [3.53, 0.71, 23.48], [1.19, 0.33, 23.08], [1.61, 2.62, 22.61], [7.54, 2.14, 22.13], [2.5, 7.17, 21.8], [0.74, 0.81, 20.83], [1.11, 3.13, 20.22], [1.59, 5.38, 19.78], [2.03, 7.65, 19.58], [2.49, 1.71, 19.22], [0.93, 6.03, 31.32], [6.87, 5.52, 31.06], [7.24, 7.87, 30.92], [5.04, 7.35, 30.24], [0.02, 4.22, 29.83], [6.39, 6.01, 28.88], [6.79, 0.17, 28.46], [4.53, 7.86, 28.0], [7.69, 4.7, 27.54], [8.09, 7.03, 27.17], [6.31, 0.65, 26.17], [1.27, 5.69, 25.77], [7.16, 5.24, 25.32], [7.61, 7.5, 24.86], [5.29, 7.1, 24.46], [0.8, 6.14, 23.46], [6.65, 5.75, 23.07], [7.08, 8.04, 22.63], [4.82, 7.57, 22.17], [7.94, 4.45, 21.71], [6.17, 6.23, 20.83], [6.53, 0.38, 20.37], [7.02, 2.63, 19.79], [7.4, 4.97, 19.39], [7.96, 7.22, 19.35], [6.37, 3.31, 31.32], [4.15, 2.8, 31.06], [4.52, 5.15, 30.92], [2.32, 4.63, 30.24], [5.46, 1.5, 29.83], [3.67, 3.29, 28.88], [4.07, 5.61, 28.46], [1.81, 5.15, 28.0], [4.97, 1.98, 27.54], [5.37, 4.31, 27.17], [3.59, 6.09, 26.17], [6.71, 2.97, 25.77], [4.44, 2.52, 25.32], [4.89, 4.78, 24.86], [2.57, 4.38, 24.46], [6.25, 3.43, 23.46], [3.9, 3.03, 23.07], [4.36, 5.31, 22.63], [2.09, 4.85, 22.13], [5.22, 1.74, 21.77], [3.42, 3.49, 20.82], [3.83, 5.87, 20.38], [4.31, 8.09, 19.81], [4.75, 2.22, 19.53], [5.17, 4.46, 19.4]], "largest_force_eV_per_A": 0.02}, "run_times": ["structure search with the learned potential PET-MAD and D3 (123 atoms): 162 s on 16 vCPUs (AMD EPYC).", "r²SCAN+rVV10 relaxation of a slab in our DFT code, 5 runs (48 to 123 atoms): 28 to 181 s each on 16 vCPUs (AMD EPYC).", "r²SCAN+rVV10 single point of a slab in our DFT code, 5 runs (48 to 123 atoms): 21 to 267 s each on 16 vCPUs (AMD EPYC, Intel Xeon)."]}